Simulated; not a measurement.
{"formula": "Tl2MnSnTe4", "space_group": "I-42m", "property": "phonon spectrum", "method": {"name": "harmonic phonons by finite displacements in r²SCAN+rVV10", "program": "The DFT code for the forces and phonopy 4.13 for the interpolation, with our own scripts for the force constants and sums", "known_error": "In our tests of r²SCAN on magnetic insulators, mostly with a U, the highest optical frequency at Γ, without any longitudinal shift, was typically 1% from the measured one and at worst 35% (17 crystals), and the entropy, which lacks the spins' part, up to 22% too low (4)."}, "notes": ["The force constants are from frozen waves at 4 distinct wavevectors, on a superlattice that is at least 13 Å across.", "The sums over the modes are given whether or not the crystal survives to each temperature, and leave out anharmonicity, thermal expansion and the spins' part.", "An instability between the calculated wavevectors could be missed, as could a weak one to a uniform strain.", "The Debye temperature is that of a Debye spectrum with the same mean frequency, and can lie far from the usual one, which rests on the sound waves.", "The dispersion's lines are in the reciprocal axes of the conventional cell, and run from Γ up to the wave that doubles the primitive cell. A point with * is interpolated, which is least sure for the lowest branches, and can make a real mode imaginary. Without the LO–TO splitting, its longitudinal modes may be too low at ζ = 0, and any interpolated point is less sure.", "Wavevectors q are in the reciprocal axes of the conventional cell. After ≡ comes the shortest equivalent one.", "The vibrations are calculated without spin–orbit coupling, which can shift them with such heavy atoms.", "The remaining notes are on the crystal's structure and ground state.", "Without a U, the gap in r²SCAN+rVV10 of a compound with moments on an open d shell can be several times too narrow.", "With spin–orbit coupling a gap in r²SCAN+rVV10 is usually too narrow, so it needn't be nearer the real one than the gap without.", "r²SCAN+rVV10 can choose the wrong magnetic order, or give one to a crystal that really has none."], "caution": "Some of these results are doubtful; see the notes after them.", "structure": {"cell": {"a": 8.52, "c": 7.067}, "sites": [["Tl", "4c", 0, 0.5, 0], ["Mn", "2a", 0, 0, 0], ["Sn", "2b", 0, 0, 0.5], ["Te", "8i", 0.1774, 0.1774, 0.2491]], "relaxed_in": "r²SCAN+rVV10", "starting_structure": "a measured one from the Crystallography Open Database"}, "values": {"has_imaginary_modes": false, "highest_frequency_cm-1": 204, "optical_frequencies_at_gamma_cm-1": [25, 26, 26, 36, 40, 40, 50, 50, 75, 76, 77, 77, 86, 103, 132, 152, 152, 165, 181, 181, 203], "frequencies_at_zone_boundary_cm-1": {"q = (1/2, 1/2, 0)": [18, 23, 26, 29, 34, 39, 47, 51, 52, 52, 58, 66, 71, 79, 84, 85, 102, 132, 152, 153, 166, 181, 191, 204], "q = (0, 0, 1) ≡ (1, 0, 0)": [20, 25, 25, 33, 33, 48, 49, 49, 58, 58, 60, 60, 75, 75, 81, 87, 107, 134, 153, 153, 167, 188, 188, 203], "q = (1/2, 0, 1/2)": [25, 27, 28, 32, 43, 43, 45, 50, 51, 51, 60, 63, 68, 74, 77, 80, 111, 128, 153, 154, 184, 184, 190, 191]}, "dispersion_cm-1": {"(ζ, 0, 0)": {"ζ = 0": [0, 0, 0, 25, 26, 26, 36, 40, 40, 50, 50, 75, 76, 77, 77, 86, 103, 132, 152, 152, 165, 181, 181, 203], "ζ = 1/4*": [9, 13, 23, 25, 27, 28, 40, 41, 45, 50, 52, 72, 75, 77, 78, 86, 103, 132, 152, 152, 166, 182, 182, 203], "ζ = 1/2*": [15, 21, 27, 27, 35, 39, 43, 48, 50, 53, 54, 68, 75, 76, 79, 87, 104, 133, 152, 153, 167, 185, 185, 203], "ζ = 3/4*": [18, 25, 26, 30, 36, 45, 49, 50, 55, 55, 58, 63, 75, 76, 80, 87, 106, 134, 152, 153, 167, 187, 187, 203], "ζ = 1": [20, 25, 25, 33, 33, 48, 49, 49, 58, 58, 60, 60, 75, 75, 81, 87, 107, 134, 153, 153, 167, 188, 188, 203]}, "(ζ, ζ, 0)": {"ζ = 0": [0, 0, 0, 25, 26, 26, 36, 40, 40, 50, 50, 75, 76, 77, 77, 86, 103, 132, 152, 152, 165, 181, 181, 203], "ζ = 1/8*": [8, 8, 17, 25, 26, 27, 38, 40, 43, 50, 51, 74, 75, 76, 78, 86, 103, 132, 152, 152, 166, 181, 182, 203], "ζ = 1/4*": [14, 15, 26, 27, 30, 32, 37, 44, 49, 51, 53, 71, 74, 76, 81, 87, 103, 132, 152, 152, 166, 181, 186, 203], "ζ = 3/8*": [17, 20, 26, 28, 35, 36, 42, 49, 50, 53, 56, 68, 72, 77, 83, 86, 102, 132, 152, 153, 166, 181, 189, 203], "ζ = 1/2": [18, 23, 26, 29, 34, 39, 47, 51, 52, 52, 58, 66, 71, 79, 84, 85, 102, 132, 152, 153, 166, 181, 191, 204]}, "(0, 0, ζ)": {"ζ = 0": [0, 0, 0, 25, 26, 26, 36, 40, 40, 50, 50, 75, 76, 77, 77, 86, 103, 132, 152, 152, 165, 181, 181, 203], "ζ = 1/4*": [13, 13, 29, 29, 30, 41, 41, 42, 42, 50, 50, 71, 72, 76, 76, 76, 110, 128, 153, 153, 175, 182, 182, 199], "ζ = 1/2*": [19, 19, 32, 32, 43, 47, 47, 48, 52, 52, 54, 67, 68, 74, 75, 75, 111, 128, 154, 154, 184, 184, 189, 191], "ζ = 3/4*": [23, 23, 31, 33, 33, 48, 49, 49, 56, 56, 58, 63, 76, 76, 78, 82, 108, 132, 153, 153, 175, 187, 187, 200], "ζ = 1": [20, 25, 25, 33, 33, 48, 49, 49, 58, 58, 60, 60, 75, 75, 81, 87, 107, 134, 153, 153, 167, 188, 188, 203]}}, "density_of_states": {"bin_width_cm-1": 20, "percent_of_modes": [2, 20, 24, 16, 5, 4, 4, 8, 3, 12, 2]}, "mean_frequency_cm-1": 87, "mean_frequency_by_element_cm-1": {"Tl": 37, "Mn": 141, "Sn": 128, "Te": 89}, "debye_temperature_of_the_mean_frequency_K": 167, "widest_gap_cm-1": 18, "branch_groups": [{"branches": 16, "range_cm-1": [0, 87], "kinetic_energy_percent": {"Te": 51, "Tl": 37}}, {"branches": 1, "range_cm-1": [102, 112], "kinetic_energy_percent": {"Te": 96}}, {"branches": 1, "range_cm-1": [127, 134], "kinetic_energy_percent": {"Te": 97}}, {"branches": 2, "range_cm-1": [152, 154], "kinetic_energy_percent": {"Mn": 52, "Te": 31, "Sn": 17}}, {"branches": 4, "range_cm-1": [165, 204], "kinetic_energy_percent": {"Sn": 36, "Te": 34, "Mn": 30}}], "zero_point_energy_meV_per_atom": 16.2, "vibrational_free_energy_meV_per_atom": {"50 K": 13, "100 K": 2, "200 K": -35, "298 K": -83, "600 K": -277, "1000 K": -595}, "vibrational_entropy_J_per_K_mol_atoms": {"50 K": 14.0, "100 K": 27.0, "200 K": 42.8, "298 K": 52.4, "600 K": 69.7, "1000 K": 82.4}, "isochoric_heat_capacity_J_per_K_mol_atoms": {"50 K": 15.7, "100 K": 21.2, "200 K": 23.8, "298 K": 24.4, "600 K": 24.8, "1000 K": 24.9}, "isochoric_specific_heat_at_298_K_J_per_g_K": 0.179, "mean_on_site_force_constant_N_per_m": {"Tl": 19, "Mn": 74, "Sn": 144, "Te": 76}, "rms_displacement_along_one_axis_at_298_K_Å": {"Tl": 0.203, "Mn": 0.151, "Sn": 0.129, "Te": 0.134}, "rms_displacement_along_one_axis_at_0_K_Å": {"Tl": 0.051, "Mn": 0.055, "Sn": 0.042, "Te": 0.044}, "rms_displacement_by_axis_at_298_K_Å": {"Tl": {"c": 0.183, "perpendicular to c": 0.211}, "Mn": {"c": 0.117, "perpendicular to c": 0.165}, "Sn": {"c": 0.11, "perpendicular to c": 0.138}, "Te": {"c": 0.135, "perpendicular to c": 0.134}}}, "ground_state": {"method": "r²SCAN+rVV10", "program": "dft", "energy_above_hull_meV_per_atom": 0, "magnetic_order": "antiferromagnetic"}, "notes_on_the_results": {"notes": ["No Born charges could be had, so the LO–TO splitting is left out near Γ, and the top of each band of modes may be too low. So may the highest frequency, and any gap between the bands may be too wide or not be real.", "The zone's boundary is listed only where a wave doubles the cell. The softest mode there has 98% of its kinetic energy on Tl, and moves the atoms mostly along c. Tl moves furthest.", "The forces are those of its calculated antiferromagnetic order at 0 K."]}, "run_times": {"this_property": ["r²SCAN+rVV10 single point, 36 runs (spin-polarised): from 31 s (16 atoms, 108 k-points) to 3.1 min (32 atoms, 54 k-points) on 16 vCPUs (AMD EPYC), summing to 68 min.", "PBEsol+U single point, 4 runs (16 atoms, spin-polarised): from 13 s (3×3×3 k-mesh, light settings) to 42 s (128 k-points) on 4 vCPUs (AMD EPYC), summing to 87 s.", "PBEsol+U relaxation, 2 runs (16 atoms, spin-polarised): 14 s (96 k-points, 2 steps) and 19 s (36 k-points, 7 steps) on 16 vCPUs (AMD EPYC).", "PBEsol+U search for the lowest filling of the orbitals (16 atoms, 8 k-points, spin-polarised, light settings): 20 s on 4 vCPUs (AMD EPYC).", "PBEsol+U single point with band energies, 2 runs (16 atoms, 96 k-points, spin-polarised): 22 s (bands at 16 k-points) and 39 s (bands at 55 k-points) on 16 vCPUs (AMD EPYC).", "PBEsol+U single point with band energies, 2 runs (16 atoms, 96 k-points, bands at 6 k-points, spin-polarised): 46 to 63 s each on 4 vCPUs (AMD EPYC).", "phonopy, phonon spectrum and thermal properties from given force constants (8 atoms): 2 s on 4 vCPUs (AMD EPYC).", "phonopy, phonon density of states from given force constants (8 atoms): 1 s on 4 vCPUs (AMD EPYC).", "phonopy, phonon dispersion from given force constants (8 atoms): 1 s on 4 vCPUs (AMD EPYC).", "Together these used 19 vCPU-hours."]}}